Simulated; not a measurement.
{"formula": "LaRu4Sb12", "space_group": "Im-3", "property": "the elastic constants, and the bulk, shear and Young's moduli", "method": {"name": "small strains, starting from the crystal as relaxed in rVV10", "program": "VASP 6.6.1", "run_in": "rVV10", "as_run": ["VASP strained the relaxed crystal, in rVV10."], "in_general": "The cell is strained slightly along each independent direction, its atoms are relaxed, and the elastic constants are read from the stresses, in the ground state's own method and magnetic order. The moduli are Hill's means for a dense polycrystal at 0 K. They say how a perfect crystal gives at first, and nothing of when it yields or breaks. Our DFT code, VASP or ABINIT gives the forces and stresses, and our own scripts fit the constants to them. Outside our DFT code they also relax the atoms, and they correct VASP's stress for its cutoff."}, "notes": ["VASP strained the relaxed crystal, in rVV10."], "values": {"bulk_modulus_in_GPa": 87, "shear_modulus_in_GPa": 46, "Young's_modulus_in_GPa": 117}, "structure": {"cell": {"a": 9.501}, "sites": [["La", "2a", 0, 0, 0], ["Ru", "8c", 0.25, 0.25, 0.25], ["Sb", "24g", 0, 0.1578, 0.3401]], "relaxed_in": "rVV10", "starting_structure": "a calculated one from the Materials Project"}, "notes_on_the_results": {"notes": ["Elastic constants in GPa (atoms relaxed under strains of about 2%): C₁₁ = 174, C₁₂ = 44.1, C₄₄ = 36.3.", "A polycrystal, by Hill's mean: bulk modulus 87.2 GPa, shear modulus 45.9 GPa, Young's modulus 117 GPa, Poisson's ratio 0.28."]}, "run_times": {"this_calculation": ["The learned potential PET-OMat, finite-difference Hessian to precondition DFT's relaxation, 2 runs (17 atoms): 12 s each on 4 vCPUs (AMD EPYC).", "VASP, rVV10 relaxation in a fixed cell for the elastic constants, 2 runs (17 atoms, 7×7×7 k-mesh): 65 min (4 steps) and 1.8 h (9 steps) on 32 vCPUs.", "Together these used 92 vCPU-hours."]}}